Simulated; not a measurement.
{"title": "A matched pair for the selective deposition of Mo: Mo(cht)(CO)₃, with SiMe₃(NMe₂) as the inhibitor, on W(110) and on Si₃N₄", "precursor": "Mo(cht)(CO)₃ [tricarbonyl(cycloheptatriene)molybdenum]", "inhibitor": "SiMe₃(NMe₂) [(dimethylamino)trimethylsilane]", "co-reactant": "H₂ [hydrogen]", "series": ["Selective deposition: each precursor, after SiMe₃(NMe₂) [(dimethylamino)trimethylsilane], on two surfaces. The first is bare W(110), and the second is amorphous Si₃N₄ with 4.3 NH₂ and 4.3 NH per nm²", "Selective deposition: Mo(cht)(CO)₃ [tricarbonyl(cycloheptatriene)molybdenum], after each inhibitor, on two surfaces. The first is bare W(110), and the second is amorphous Si₃N₄ with 4.3 NH₂ and 4.3 NH per nm²"], "method": "Plane-wave PAW DFT, on periodic slabs. Learned potentials quenched any glass and proposed the poses and paths, and r²SCAN+rVV10 refined the lowest, so it gives the structures, bond lengths and charges. The other functionals' energies are single points on those structures, with hybrids only where the slab has a gap. A lower pose or path may exist, and only a few sorts of first reaction were searched. On a layer those were up to three sorts at what is left of the surface, and one attack on the inhibitor.", "known_errors": "Such calculations failed our test of whether they predict a measured selectivity. A kinetic rule, which we fixed beforehand, turned their energies into a call of growth on one surface, on the other, or with no selectivity. It was right for 22 of 50 published cases (44%), where always saying “no selectivity” is right for 25. Of the 25 selective cases it got 6 and had 3 backwards, and it called 9 of the other 25 selective. Where all the functionals agreed it was right for 19 of 38. On 24 further cases it got 11, as does that same guess. This tests the slabs, the energies and that rule together, and says nothing of any one energy's accuracy. The simpler comparisons of rates that are given here weren't tested themselves, and neither they nor the methods' agreement should be read as a forecast of whether or where a film grows. Each surface is one small, ideal patch, which is taken to stay as it is. A rate is that of the most reactive site that was found, however scarce, so a face with few such sites can seem as reactive as one with many. Steps, grain boundaries, dirt, later reactions, the precursor's decomposition in the gas and the growth of nuclei are left out, so a ratio of first steps' rates isn't a film's selectivity. This method's transition states missed our check against measurements: r²SCAN+rVV10 put 18 of 19, mostly of small molecules on silicon and metals, lower against the gas than experiments do, and was off by 0.38 eV on average (76% of their mean size, or 3.7 decades in a rate at 250 °C), and rev-vdW-DF2 by 0.30 eV (59%). A second check judged r²SCAN+rVV10's mean errors by pass marks that we fixed beforehand. Its measurements are mostly of small molecules, and its desorptions mostly of weakly bound ones, near 200 K. The 55 free-energy barriers to desorption from metals were 22% off, mostly too high, which passes, but is no better than guessing one value for all (rev-vdW-DF2 was 30% off, mostly too low, and misses). Without Au and Ag r²SCAN+rVV10's error is 32%, which would miss. The 31 on bare oxides and graphite were 18% off, which passes (rev-vdW-DF2 was 29% off, and misses). The 20 prefactors of desorption were 1.5 decades off, mostly too high, which only just passes, but is no better than guessing one value for all. The 16 free-energy barriers to a first reaction on metals were 26% off, mostly too low, which misses (rev-vdW-DF2 was 26% off, mostly too low, and misses). The 14 free-energy barriers to a layer's decomposition on metals were 51% off, mostly too high, which misses, and is no better than guessing one value for all (rev-vdW-DF2 was 50% off, and misses). The worst was four times too high, in a perfect layer that left its fragments no free site, and 3 more layers gave no value. The 10 chances that a precursor reacts at a collision were 4.2 decades off, too high in 8, which misses, and is no better than guessing one value for all (rev-vdW-DF2 was 4.0 decades off, too high in 8, and misses). About half of those references are our estimates from the dose that saturates a face, whereas the calculation is for its best site. The 12 chances that H₂ or CH₄ reacts at a collision with a metal were 1.6 decades off, too high in 12, which passes (rev-vdW-DF2 was 1.0 decades off, too high in 10, and passes). The 43 full layers' densities were 27% off, which misses. On metals the outcome was right for 42 of 43 molecules that react on heating, and 18 of 27 that leave whole, which misses. Another 5 of its slowest cases hadn't ended. No rate was checked for a precursor of Mo, Ru or Hf, on a native oxide, or for any precursor on a layer. The Si₃N₄ slab isn't in its lowest form. The values here count from the slab as it was prepared, unless they say otherwise.", "definitions": "Energies are electronic ones, in eV, with no zero-point term. A binding energy, a top and a reaction energy count from the surface and the molecule apart, and are negative where they lie lower. A reaction's top is its highest saddle, or what stands in for one, and its products may lie higher still. Its barrier is that top above the whole molecule's bound state, as it's given. No barrier was searched between that state and the gas or a path's start, so the desorption barrier is taken as the binding's size. A reaction's values are those of the site where its path was followed, and its product may lie lower at another. A table of the fastest reaction's rates takes each method's own fastest at each temperature. But on a layer each reaction's way in from the gas was followed too, and gives the top where it's the harder step. A layer's loss counts from the intact layer, with any co-reactant apart. It's that of one of the better-held molecules, so a weaker one may go sooner, and the last ones later. A method that has no value for it is given r²SCAN+rVV10's in the fates. Those and the uptakes are a freshly dosed layer's, before any co-reactant. A star marks what is bound to the surface, and ·H a molecule or ligand that has taken up a hydrogen.", "rates": {"about": "Rates are by transition-state theory, from each named method's energies on r²SCAN+rVV10's structures, with a value for each temperature. The spread is the range of the methods' logarithms. rev-vdW-DF2 and optB88-vdW are close kin, so their agreement shows little. Gases are ideal, with their translation, rigid rotation, symmetry number and spin. Calculated vibrations are r²SCAN+rVV10's harmonic ones, of the whole molecule and of the surface's light atoms that it engages. A small imaginary one counts as real, and any under 50 cm⁻¹ is raised to that. Estimated vibrations come from a rule of ours, which turns a gas's rigid motions into soft vibrations and is fitted to calculated ones, so their prefactors are only typical ones. On 919 calculated states, most of them outside that fit, it misses the free energy's thermal part by 12% on average (about 13-fold in a rate at 280 °C), and by far more with bulky ligands, so it's shifted to match a like calculated state where there is one. For a bulky precursor that is bonded or reacting on an insulator's layer, that shift instead comes from fits of ours to how tightly its structure is held, made on about 4,000 calculated states. With each face left out in turn, they miss those states' thermal part by 5% on average (about threefold in a rate at 250 °C). They're less sure in the most crowded states, and at a top that is no saddle. On a conductor's layer the same fits are used, and are less sure, since they were made on insulators. They're corrected there by half of their mean miss on the clean face, for that precursor or else for others. Every site is taken to cover 0.2 nm², to match the calculated one, to ignore its neighbours and to trap each molecule that strikes it while it's empty. Desorption follows from that by detailed balance. “At once” marks a constant over kT/h, about 10¹³ s⁻¹, where this theory fails and no spread is given. A reaction's rate is how fast an unreacted site is converted for good, if that were its only reaction. A product can fall back until its by-product leaves, or until a further step uses it up, which is assumed to take a second. Only the time that a site spends unreacted is counted, so a rate can exceed that step's. A layer's group that leaves as a molecule counts as lost only once it's in the gas. An H atom that splits off an arriving molecule on a metal is assumed not to return. The rate includes the wait for a molecule, so it can't exceed the collisions, and methods that all reach that limit may still differ on the barrier. Tunnelling, other conformers and a weakly bound molecule's free gliding are left out, so the spread isn't the whole error. These are single steps on an ideal face, and not rates of growth.", "celsius": [150, 250, 350], "pressures_Pa": {"precursor": 10, "inhibitor": 100, "co-reactant": 100}}, "surfaces": {"W(110)": {"is": "bare W(110)", "work_function_eV": {"r²SCAN+rVV10": 4.99}}, "Si₃N₄": {"is": "amorphous Si₃N₄ with 4.3 NH₂ and 4.3 NH per nm²", "note": "This is one patch of 1.2 nm² of one glass, whose sites differ from each other and from other patches'. Its top has tetrahedra that share an edge, which may be unusually reactive.", "slab's_band_edges_from_the_vacuum_eV": {"r²SCAN+rVV10": {"highest_filled": -4.53, "lowest_empty": -0.76}, "HSE06-D3(BJ)": {"highest_filled": -5.15, "lowest_empty": -0.75}}}}, "precursor_on_the_clean_surfaces": {"W(110)": {"cell": "1.13 nm², 64 atoms before the gas, 3×3 k-points and 540 eV", "doubts": ["Some of these results are doubtful; see the notes after them."], "whole_molecule": {"held_by": "4 bonds between its Mo and the face's W, 9 bonds between its C and the face's W and 3 bonds between its O and the face's W", "shortest_distances_Å": {"its Mo to the face's W": 2.71, "its C to the face's W": 2.13, "its O to the face's W": 2.07}, "its_most_stretched_bond": "Mo–C, by 55%", "bader_charge_of_the_bound_molecule_e": -2.95, "binding_energy_eV": {"r²SCAN+rVV10": -6.57, "rev-vdW-DF2": -5.75, "optB88-vdW": -5.32, "spread": "1.25 eV (19%)"}, "vibrations": "calculated", "desorption": {"log10_prefactor_per_second_at_250_C": 21.5, "log10_rate_constant_per_second": {"r²SCAN+rVV10": [-58.3, -43.1, -32.7], "rev-vdW-DF2": [-48.5, -35.1, -26.1], "optB88-vdW": [-43.4, -31.0, -22.6], "spread": [14.9, 12.1, 10.1]}}}, "fastest_reaction_by_r²SCAN+rVV10_at_250_C": {"equation": "Mo(cht)(CO)₃ → C₁₀H₇MoO₃* + H*, by C–H scission", "doubts": ["Some of these results are doubtful; see the notes after them."], "sort": "scission of one of its C–H bonds", "lengths_at_its_top_Å": {"C–H, parting": 1.54}, "bader_charge_of_the_gas's_atoms_at_its_end_e": -4.06, "barrier_eV": {"r²SCAN+rVV10": 0.46, "rev-vdW-DF2": 0.5, "optB88-vdW": 0.61, "spread": "0.15 eV (33%)"}, "top_eV": {"r²SCAN+rVV10": -6.11, "rev-vdW-DF2": -5.25, "optB88-vdW": -4.71, "spread": "1.40 eV (23%)"}, "reaction_energy_eV": {"r²SCAN+rVV10": -7.28, "rev-vdW-DF2": -6.3, "optB88-vdW": -5.76, "spread": "1.52 eV (21%)"}, "vibrations": "calculated", "log10_prefactor_per_second_at_250_C": 12.9, "notes_on_the_results": {"doubts": ["Its reaction energy is that of a lower form of the product, to which no way was calculated."]}}, "log10_rate_of_the_fastest_reaction_per_site_per_second": {"r²SCAN+rVV10": [4.2, 4.1, 4.1], "rev-vdW-DF2": [4.2, 4.1, 4.1], "optB88-vdW": [4.2, 4.1, 4.1], "spread": [0.0, 0.0, 0.0]}, "other_reactions": [{"equation": "Mo(cht)(CO)₃ → Mo(cht)(CO)₂* + CO*", "doubts": ["Some of these results are doubtful; see the notes after them."], "r²SCAN+rVV10": {"top_eV": -6.07, "reaction_energy_eV": -6.89}, "notes_on_the_results": {"doubts": ["At 250 °C its product mostly falls back.", "Its reaction energy is that of a lower form of the product, to which no way was calculated."]}}], "notes_on_the_results": {"doubts": ["The bound molecule has a bond far longer than in the gas (Mo–C, by 55%), so it's only loosely called whole. Its binding, and the barriers that count from it, are those of a molecule that has already opened or partly come apart."]}}}, "inhibitor_on_the_clean_surfaces": {"W(110)": {"cell": "1.13 nm², 64 atoms before the gas, 3×3 k-points and 510 eV", "whole_molecule": {"held_by": "1 bond between its N and the face's W", "shortest_distances_Å": {"its N to the face's W": 2.41}, "its_most_stretched_bond": "Si–N, by 6%", "bader_charge_of_the_bound_molecule_e": -0.08, "binding_energy_eV": {"r²SCAN+rVV10": -1.38, "rev-vdW-DF2": -1.11, "optB88-vdW": -1.14, "spread": "0.27 eV (20%)"}, "vibrations": "calculated", "desorption": {"log10_prefactor_per_second_at_250_C": 19.1, "log10_rate_constant_per_second": {"r²SCAN+rVV10": [3.1, 6.2, 8.3], "rev-vdW-DF2": [6.4, 8.8, 10.5], "optB88-vdW": [6.1, 8.6, 10.2], "spread": [3.3, 2.6, 2.2]}}}, "fastest_reaction_by_r²SCAN+rVV10_at_250_C": {"equation": "SiMe₃(NMe₂) → C₅H₁₄NSi* + H*, by C–H scission", "doubts": ["Some of these results are doubtful; see the notes after them."], "sort": "scission of one of its C–H bonds", "lengths_at_its_top_Å": {"C–H, parting": 1.39}, "bader_charge_of_the_gas's_atoms_at_its_end_e": -1.13, "barrier_eV": {"r²SCAN+rVV10": 0.32, "rev-vdW-DF2": 0.34, "optB88-vdW": 0.43, "spread": "0.11 eV (34%)"}, "top_eV": {"r²SCAN+rVV10": -1.06, "rev-vdW-DF2": -0.76, "optB88-vdW": -0.7, "spread": "0.36 eV (34%)"}, "reaction_energy_eV": {"r²SCAN+rVV10": -2.61, "rev-vdW-DF2": -2.16, "optB88-vdW": -2.03, "spread": "0.58 eV (22%)"}, "vibrations": "calculated", "log10_prefactor_per_second_at_250_C": 12.1, "notes_on_the_results": {"doubts": ["Its reaction energy is that of a lower form of the product, to which no way was calculated."]}}, "log10_rate_of_the_fastest_reaction_per_site_per_second": {"r²SCAN+rVV10": [5.4, 5.3, 5.3], "rev-vdW-DF2": [5.4, 5.3, 4.8], "optB88-vdW": [5.4, 5.2, 4.4], "spread": [0.0, 0.1, 0.9]}, "other_reactions": [{"equation": "SiMe₃(NMe₂) → SiMe₃* + NMe₂*", "doubts": ["Some of these results are doubtful; see the notes after them."], "r²SCAN+rVV10": {"reaction_energy_eV": -2.57}, "notes_on_the_results": {"doubts": ["No path was found.", "On its path the molecule comes near its periodic image, so the values include that contact."]}}]}, "Si₃N₄": {"cell": "1.16 nm², 105 atoms before the gas, 1×1 k-points and 510 eV", "whole_molecule": {"held_by": "1 hydrogen bond between its N and the face's H", "shortest_distances_Å": {"its N to the face's H": 2.12}, "bader_charge_of_the_bound_molecule_e": 0.01, "binding_energy_eV": {"r²SCAN+rVV10": -0.71, "rev-vdW-DF2": -0.63, "optB88-vdW": -0.85, "HSE06-D3(BJ)": -0.76, "ωB97M-V": -0.79, "spread": "0.22 eV (31%)"}, "vibrations": "calculated", "desorption": {"log10_prefactor_per_second_at_250_C": 17.7, "log10_rate_constant_per_second": {"r²SCAN+rVV10": [10.6, 12.0, 12.9], "rev-vdW-DF2": [11.5, 12.8, "at once"], "optB88-vdW": [9.0, 10.7, 11.8], "HSE06-D3(BJ)": [10.0, 11.5, 12.5], "ωB97M-V": [9.7, 11.3, 12.3], "spread": [2.5, 2.1, null]}}}, "fastest_reaction_by_r²SCAN+rVV10_at_250_C": {"equation": "N–H* + SiMe₃(NMe₂) → N–SiMe₃* + HNMe₂", "sort": "exchange of its NMe₂ with the face's N–H", "lengths_at_its_top_Å": {"N–H, parting": 1.58, "H–N, forming": 1.1, "Si–N, forming": 2.41}, "barrier_eV": {"r²SCAN+rVV10": 1.38, "rev-vdW-DF2": 1.32, "optB88-vdW": 1.37, "HSE06-D3(BJ)": 1.37, "ωB97M-V": 1.45, "spread": "0.13 eV (9%)"}, "top_eV": {"r²SCAN+rVV10": 0.67, "rev-vdW-DF2": 0.69, "optB88-vdW": 0.52, "HSE06-D3(BJ)": 0.61, "ωB97M-V": 0.66, "spread": "0.17 eV (25%)"}, "reaction_energy_with_the_by_product_in_the_gas_eV": {"r²SCAN+rVV10": -0.42, "rev-vdW-DF2": -0.34, "optB88-vdW": -0.43, "HSE06-D3(BJ)": -0.54, "ωB97M-V": -0.44, "spread": "0.20 eV (48%)"}, "desorption_barrier_of_the_by_product_eV": {"r²SCAN+rVV10": 0.5, "rev-vdW-DF2": 0.45, "optB88-vdW": 0.59, "HSE06-D3(BJ)": 0.53, "ωB97M-V": 0.55, "spread": "0.14 eV (28%)"}, "vibrations": "calculated", "log10_prefactor_per_second_at_250_C": 11.4}, "log10_rate_of_the_fastest_reaction_per_site_per_second": {"r²SCAN+rVV10": [-9.9, -8.2, -7.1], "rev-vdW-DF2": [-10.1, -8.4, -7.2], "optB88-vdW": [-8.0, -6.8, -5.9], "HSE06-D3(BJ)": [-9.2, -7.7, -6.6], "ωB97M-V": [-9.8, -8.1, -7.0], "spread": [2.1, 1.6, 1.3]}}}, "inhibitor_layers": {"W(110)": {"form": "a layer of SiC₅H₁₄N from SiMe₃(NMe₂), held by C–W and N–W bonds (SiMe₃(NMe₂) → SiC₅H₁₄N* + ½ H₂)", "molecules_in_the_cell": 3, "molecules_per_nm2": 2.0, "height_Å": 5.4, "bonds_to_the_face": {"Si–W": {"for_each_molecule": 0.3, "mean_Å": 3.18}, "C–W": {"for_each_molecule": 2.3, "mean_Å": 2.36}, "N–W": {"for_each_molecule": 1.0, "mean_Å": 2.4}}, "share_of_the_face_hidden_from_above": 0.84, "widest_opening_from_above_Å": 1.4, "widest_opening_with_one_missing_Å": 7.0, "energy_of_adding_the_first_eV": {"r²SCAN+rVV10": -1.63, "rev-vdW-DF2": -1.39, "optB88-vdW": -1.34, "spread": "0.29 eV (18%)"}, "loss_by_heat": {"equation": "C₅H₁₄NSi* → CH₂* + C₄H₁₂NSi*", "doubts": ["Only the scission of one of each molecule's Si–C bonds was searched. Its other bonds may part far sooner.", "Some of these results are doubtful; see the notes after them."], "top_eV": {"r²SCAN+rVV10": 0.15, "rev-vdW-DF2": 0.16, "optB88-vdW": 0.23, "spread": "0.08 eV (53%)"}, "reaction_energy_eV": {"r²SCAN+rVV10": -0.3, "rev-vdW-DF2": -0.24, "optB88-vdW": -0.12, "spread": "0.18 eV (60%)"}, "vibrations": "calculated and estimated", "log10_rate_of_crossing_its_top_per_molecule_per_second": {"r²SCAN+rVV10": [10.7, 11.0, 11.3], "rev-vdW-DF2": [10.5, 10.9, 11.1], "optB88-vdW": [9.7, 10.2, 10.6], "spread": [1.0, 0.8, 0.7]}, "notes_on_the_results": {"doubts": ["By r²SCAN+rVV10 at 250 °C its product mostly falls back, so its rate of crossing is an upper limit on its decomposing by this path.", "In C₅H₁₄NSi* → CH₂* + C₄H₁₂NSi* nothing was followed to the gas. Its products lie where the path ended, which may be far above their lowest places. So the molecule may decompose nearly as fast as it crosses that top."]}}, "loss_by_H₂": {"equation": "C₅H₁₄NSi* + H₂ → SiMe₃(NMe₂) + H*", "doubts": ["Some of these results are doubtful; see the notes after them."], "top_eV": {"r²SCAN+rVV10": 0.24, "rev-vdW-DF2": 0.26, "optB88-vdW": 0.22, "spread": "0.04 eV (17%)"}, "reaction_energy_with_the_by_product_in_the_gas_eV": {"r²SCAN+rVV10": 0.5, "rev-vdW-DF2": 0.46, "optB88-vdW": 0.57, "spread": "0.11 eV (22%)"}, "vibrations": "calculated", "log10_rate_per_molecule_per_second": {"r²SCAN+rVV10": [-5.7, -1.5, 0.9], "rev-vdW-DF2": [-3.8, -0.5, 1.5], "optB88-vdW": [-4.0, -0.6, 1.6], "spread": [1.9, 1.0, 0.7]}, "notes_on_the_results": {"doubts": ["Its path passes through a minimum at -1.58 eV in r²SCAN+rVV10, and its rate includes the wait there, with another state's vibrations standing in for that minimum's.", "Its saddle is very loose, or another motion's.", "The layer is crowded, in that its weakest molecule gains 0.3 eV less than a lone one in r²SCAN+rVV10. Any one molecule's loss can relieve that, so a fast loss may only thin the layer."]}}}, "Si₃N₄": {"no_layer": "No layer was built, since by r²SCAN+rVV10 the whole molecule leaves within a second even at 100 °C, and no reaction that was found would leave a lasting product within an hour at 1 kPa and up to 400 °C."}}, "precursor_on_a_full_layer": {"W(110)": {"note": "These take the layer as given, though r²SCAN+rVV10 doesn't show it to stay at 150 or 250 or 350 °C.", "cell": "1.48 nm², with 147 atoms in the slab and its layer, 2×2 k-points and a cutoff of 540 eV", "not_searched": ["No attack on the inhibitor was searched, since none of the usual sorts suits it and this precursor.", "The products of scission of its Mo–CO bond didn't keep their bonds as DFT relaxed them."], "whole_molecule": {"held_by": "no bond or hydrogen bond, going by distances", "shortest_distances_Å": {"its C to an inhibitor's H": 2.54}, "height_of_its_Mo_above_the_undisturbed_layer's_highest_heavy_atom_Å": 2.0, "bader_charge_of_the_bound_molecule_e": -0.08, "binding_energy_eV": {"r²SCAN+rVV10": -0.64, "rev-vdW-DF2": -0.54, "optB88-vdW": -0.8, "spread": "0.26 eV (41%)"}, "vibrations": "estimated", "desorption": {"log10_prefactor_per_second_at_250_C": 17.9, "log10_rate_constant_per_second": {"r²SCAN+rVV10": [11.6, 12.8, "at once"], "rev-vdW-DF2": [12.9, "at once", "at once"], "optB88-vdW": [9.7, 11.3, 12.4], "spread": [3.2, null, null]}}}, "fastest_reaction_by_r²SCAN+rVV10_at_250_C": {"equation": "Mo(cht)(CO)₃ → C₁₀H₇MoO₃* + H*, by C–H scission", "doubts": ["Some of these results are doubtful; see the notes after them."], "sort": "scission of one of its C–H bonds", "lengths_at_its_top_Å": {"C–H, parting": 1.5}, "barrier_eV": {"r²SCAN+rVV10": 1.43, "rev-vdW-DF2": 1.6, "optB88-vdW": 1.74, "spread": "0.31 eV (22%)"}, "top_eV": {"r²SCAN+rVV10": 0.79, "rev-vdW-DF2": 1.06, "optB88-vdW": 0.94, "spread": "0.27 eV (34%)"}, "reaction_energy_eV": {"r²SCAN+rVV10": -0.23, "rev-vdW-DF2": 0.09, "optB88-vdW": -0.13, "spread": "0.32 eV (139%)"}, "vibrations": "estimated", "log10_prefactor_per_second_at_250_C": 11.0, "notes_on_the_results": {"doubts": ["By r²SCAN+rVV10 at 250 °C its H could return within a second, so its rate holds only if that H is carried off.", "The search moved inhibitors by up to 2.6 Å across the face, and the energies include that. No barrier to those moves was calculated, so the layer may block more than this shows."]}}, "log10_rate_of_the_fastest_reaction_per_site_per_second": {"r²SCAN+rVV10": [-10.6, -9.2, -8.2], "rev-vdW-DF2": [-13.8, -11.8, -10.3], "optB88-vdW": [-12.3, -10.6, -9.4], "spread": [3.2, 2.6, 2.1]}}}, "precursor_on_a_layer_with_one_molecule_missing": {"W(110)": {"note": "These take the layer as given, though r²SCAN+rVV10 doesn't show it to stay at 150 or 250 or 350 °C.", "cell": "1.48 nm², with 126 atoms in the slab and its layer, 2×2 k-points and a cutoff of 540 eV", "doubts": ["Some of these results are doubtful; see the notes after them."], "not_searched": ["No further reaction was searched, since in the learned potential the precursor reacts freely with the face itself."], "whole_molecule": {"held_by": "bonding of its C to the face's W, bonding of its Mo to the face's W and bonding of its O to the face's W", "shortest_distances_Å": {"its C to the face's W": 2.04, "its Mo to the face's W": 2.73}, "height_of_its_Mo_above_the_undisturbed_layer's_highest_heavy_atom_Å": -2.5, "bader_charge_of_the_bound_molecule_e": -3.29, "binding_energy_eV": {"r²SCAN+rVV10": -5.9, "rev-vdW-DF2": -5.24, "optB88-vdW": -5.09, "spread": "0.81 eV (14%)"}, "vibrations": "estimated", "desorption": {"log10_prefactor_per_second_at_250_C": 21.5, "log10_rate_constant_per_second": {"r²SCAN+rVV10": [-48.8, -35.4, -26.2], "rev-vdW-DF2": [-41.0, -29.0, -20.9], "optB88-vdW": [-39.2, -27.6, -19.7], "spread": [9.6, 7.8, 6.5]}}}, "fastest_reaction_by_r²SCAN+rVV10_at_250_C": {"equation": "Mo(cht)(CO)₃ → C₁₀H₇MoO₃* + H*, by C–H scission, where the product has changes beyond this equation (1 CO parted from the Mo)", "doubts": ["Some of these results are doubtful; see the notes after them."], "sort": "scission of one of its C–H bonds", "lengths_at_its_top_Å": {"C–H, parting": 1.51}, "barrier_eV": {"r²SCAN+rVV10": 0.63, "rev-vdW-DF2": 0.71, "optB88-vdW": 0.88, "spread": "0.25 eV (40%)"}, "top_eV": {"r²SCAN+rVV10": -5.27, "rev-vdW-DF2": -4.53, "optB88-vdW": -4.21, "spread": "1.06 eV (20%)"}, "reaction_energy_eV": {"r²SCAN+rVV10": -6.29, "rev-vdW-DF2": -5.44, "optB88-vdW": -5.12, "spread": "1.17 eV (19%)"}, "vibrations": "estimated", "log10_prefactor_per_second_at_250_C": 13.2, "notes_on_the_results": {"doubts": ["Its saddle wasn't followed down to the reactants and the products.", "Other bonds changed too, or an inhibitor was pushed up, and the energies include that."]}}, "log10_rate_of_the_fastest_reaction_per_site_per_second": {"r²SCAN+rVV10": [4.2, 4.1, 4.1], "rev-vdW-DF2": [4.2, 4.1, 4.1], "optB88-vdW": [4.0, 4.1, 4.1], "spread": [0.2, 0.0, 0.0]}, "notes_on_the_results": {"doubts": ["It counts as whole here, but has taken so much charge from the surface that it has all but reacted."]}}}, "comparison": {"about": "These are calculated steps on ideal slabs, and no forecast of whether or where a film grows, even where the methods agree. A rule that we built on such steps called 22 of 50 published cases of selective deposition rightly (44%), where always saying “no selectivity” gets 25. What follows comes from the same states as the rates above. The precursor's uptake is how often an empty site gains it for at least a second. Where the bound molecule stays that long, every collision is assumed to count, less any that a calculated saddle before that state turns back. Otherwise it's the collisions times the chance of its likeliest reaction that leaves its central atom there. It has a range where a product can fall back or carry that atom off, or where the whole molecule, if it ignored its neighbours, would fill most sites but leaves within a second, as the further step that uses that state up takes a second or no time. Where r²SCAN+rVV10 has a by-product leave within that second, its calculated exit is the further step, and gives no range. By our own criterion the inhibitor stays where a lone molecule takes the layer's form within 100 s at 100 Pa, and then can't return to the gas within a second. A form that loses an H to a metal, or an acidic one to a bare metallic nitride's N or a metal's adsorbed O (whose hop to the metal is assumed), stays instead unless it's over 0.2 eV uphill in free energy, with that H adsorbed or gone as H₂ at 0.1 Pa, and always where we lack the H's energy. The layer is then taken to be complete, unless heat removes one of its molecules, or takes one over the top of a scission on a metal (other than a β hydrogen's), within a second, which may only thin it, and the precursor then has no rate. Nor has it where a form that wouldn't last crosses such a top, or loses one of two fragments other than H, sooner than it returns to the gas. Otherwise, where no form stays the surface is taken to be clean, though a few molecules may still break there, and where only another form does, whose layer wasn't calculated, the precursor has no rate. A layer is full by our own cut-off on what a further molecule gains, and a missing molecule's site is as it was before the inhibitor came. Further bonds, cross-links and reactions of a molecule's leftover ligands are left out, and only a few sorts of loss were searched. A form that has given off a by-product is assumed not to return, though on a hydroxylated oxide it might, by taking a neighbouring OH's proton.", "the_inhibitor's_fate": {"W(110)": {"note": "These leave out a possible way of decomposing, which wasn't searched.", "r²SCAN+rVV10": ["thins or decomposes", "thins or decomposes", "thins or decomposes"], "rev-vdW-DF2": ["thins or decomposes", "thins or decomposes", "thins or decomposes"], "optB88-vdW": ["thins or decomposes", "thins or decomposes", "thins or decomposes"]}, "Si₃N₄": {"r²SCAN+rVV10": ["reacts too slowly to stay", "reacts too slowly to stay", "reacts too slowly to stay"], "rev-vdW-DF2": ["reacts too slowly to stay", "reacts too slowly to stay", "reacts too slowly to stay"], "optB88-vdW": ["reacts too slowly to stay", "reacts too slowly to stay", "reacts too slowly to stay"], "HSE06-D3(BJ)": ["reacts too slowly to stay", "reacts too slowly to stay", "reacts too slowly to stay"], "ωB97M-V": ["reacts too slowly to stay", "reacts too slowly to stay", "reacts too slowly to stay"]}}, "log10_of_the_precursor's_uptake_on_W(110)_over_that_on_Si₃N₄": {"without the inhibitor": {"r²SCAN+rVV10": ["6.9 to 13.5", "6.8 to 12.0", "6.7 to 11.0"], "rev-vdW-DF2": ["7.5 to 15.4", "7.3 to 13.5", "7.2 to 12.2"], "optB88-vdW": ["4.8 to 12.3", "5.1 to 11.0", "5.3 to 10.1"], "spread": [3.1, 2.5, 2.1]}}, "at_250_C": {"the inhibitor": "By r²SCAN+rVV10, on W(110) the inhibitor thins or decomposes, and on Si₃N₄ it reacts too slowly to stay. On W(110) heat breaks up a better-held molecule of the layer in very roughly 10^-11 s (C₅H₁₄NSi* → CH₂* + C₄H₁₂NSi*, -0.3 eV), though its fragments may rejoin. What that leaves can differ from the calculated gap. On W(110) H₂ removes a better-held molecule of the layer in very roughly 10^2 s (C₅H₁₄NSi* + H₂ → SiMe₃(NMe₂) + H*, +0.5 eV), which may only thin it, as it's crowded. What that leaves can differ from the calculated gap.", "without the inhibitor": "By r²SCAN+rVV10, on W(110) the precursor binds by 6.6 eV and stays, and is assumed to be taken up at every collision, which is an upper limit, as any barrier on its way in is left out. On W(110) its bound state already has a bond far longer than in the gas, and so is partly reacted. On Si₃N₄ the precursor is taken up by reacting (Mo(cht)(CO)₃ → Mo(cht)(CO)₂* + CO), at about 10^-8 s⁻¹, or at very roughly 10^-3 s⁻¹ if the product of another path (N–H* + Mo(cht)(CO)₃ → N–Mo(CO)₃(cht·H)*), which can fall back, is used up at once. Its calculated uptake is at least tenfold faster on W(110) by all 3 methods."}}, "run_times": {"about": "Measured hours of all the calculations that this pair draws on, most of which other records share. A card is a GPU.", "programs": ["dft", "dft", "PET-MAD-S 1.6.0", "simple-dftd3 1.7"], "r²SCAN+rVV10": {"core_hours": 1759.06, "card_hours": 0.48}, "rev-vdW-DF2": {"core_hours": 150.07}, "optB88-vdW": {"core_hours": 133.07}, "HSE06-D3(BJ)": {"core_hours": 2.06, "card_hours": 0.08}, "ωB97M-V": {"core_hours": 11.39, "card_hours": 0.16}, "searches, and other runs": {"core_hours": 462.59, "card_hours": 0.21}}}